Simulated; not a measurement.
{"formula": "HfNbGa6", "space_group": "P4/mmm", "property": "Bader charges", "method": {"name": "r²SCAN, with Bader's analysis of the density", "program": "our DFT code", "known_error": "In our tests on over 100 crystals, our DFT code's and VASP's mean charges of an element differed by 0.01 e in the median, and by about 0.3 e at most, in perchlorates, where our DFT code's match a calculation with all the electrons."}, "notes": ["Sites are numbered by element in the order of the structure's list, and are given only where an element's atoms differ by 0.05 e or more.", "A Bader charge is not an oxidation state: in a salt it's usually smaller, and in an alloy it also counts how the atoms share the space.", "Our own script averages the atoms' charges, and gives any maximum of the density on a bond between two like atoms of a non-metal or metalloid to those atoms.", "Electrons between the atoms, as in an electride, count as an atom's unless the density has a maximum there.", "The values leave out spin–orbit coupling."], "structure": {"cell": {"a": 3.818, "c": 8.895}, "sites": [["Hf", "1a", 0, 0, 0], ["Nb", "1d", 0.5, 0.5, 0.5], ["Ga", "1b", 0, 0, 0.5], ["Ga", "1c", 0.5, 0.5, 0], ["Ga", "4i", 0, 0.5, 0.2538]], "relaxed_in": "r²SCAN", "starting_structure": "a calculated one, made by putting other elements into a structure from the Materials Project or the Crystallography Open Database and relaxing it with the learned potential PET-OMat"}, "values": {"mean_charges_e": {"Hf": 1.27, "Nb": 0.71, "Ga": -0.33}, "charges_of_unlike_sites_e": {"Ga1": -0.27, "Ga2": -0.54, "Ga3": -0.29}, "mean_basin_volumes_Å3": {"Hf": 14.6, "Nb": 16.0, "Ga": 16.5}}, "ground_state": {"method": "r²SCAN", "program": "our DFT code", "energy_above_hull_meV_per_atom": 0, "magnetic_order": "none"}, "run_times": {"this_property": ["Our DFT code, r²SCAN single point with Bader charges (8 atoms, 648 k-points): 23 s on 4 vCPUs (AMD EPYC)."]}}